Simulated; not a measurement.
{"formula": "Sr2MgAu3Ge4", "space_group": "P-4m2", "property": "relaxed structure and formation energy", "method": {"name": "r²SCAN", "program": "our DFT code", "known_error": "On alloys and other crystals with few anions or none in our tests, it missed measured formation enthalpies by 0.05 eV per atom and volumes by 1.5% on average. Its competing phases and elements may have used any of our builds. Put on one zero, their energies agreed within 0.13 meV per atom in nine of ten, but about one magnetic run in fifty ended in another state."}, "notes": ["A learned potential took the relaxation's first steps, and DFT finished it. No distortion of lower symmetry was looked for, except any that an order of spins or orbitals brings, so the crystal may be unstable against one.", "The values with spin–orbit coupling rest on a further run, with no atom moved. All the others leave it out. In our tests on six compounds, our DFT code and VASP differed by 0.01 eV per atom on average in the coupling's effect on the formation energy.", "The hull is built from a list of measured and predicted phases of these elements, in the same method. Most of those were relaxed by a learned potential and then loosely by DFT, which in a few left the potential's cell as it was.", "In our tests the cohesive energies of 22 transition metals missed by 0.4 eV per atom on average, and a compound carries its elements' errors in proportion.", "The states at the Fermi level are averaged over about 0.1 eV.", "A label such as Au1 counts that element's sites, in the structure's order.", "The formation energy is relative to fcc Sr (ferromagnetic in r²SCAN, unlike the real metal; the moments lower that metal by about 8 meV per Sr atom), hcp Mg, fcc Au and diamond Ge.", "Our list of phases has no other structure of this formula, so none was compared."], "values": {"formation_energy_eV_per_atom": -0.542, "energy_above_hull_meV_per_atom": 40, "cohesive_energy_eV_per_atom": 3.65, "band_gap_eV": 0.0, "states_at_fermi_level_per_eV_per_atom": 0.33, "unenhanced_sommerfeld_coefficient_mJ_per_K2_per_mol_of_atoms": 0.78, "density_g_per_cm3": 8.26, "volume_Å3_per_atom": 21.73, "magnetic_order": "none", "formation_energy_with_spin_orbit_eV_per_atom": -0.559, "band_gap_with_spin_orbit_eV": 0.0, "states_at_fermi_level_with_spin_orbit_per_eV_per_atom": 0.33, "dimensions_of_bonding": 3, "is_polar": false, "nearest_neighbours_Å": {"Au–Ge": 2.55, "Mg–Ge": 2.71, "Sr–Ge": 3.37}, "neighbours": {"Sr": "8 Ge (4 at 3.37 and 4 at 3.52 Å), 6 Au (4 at 3.38 and 2 at 3.59 Å) and 2 Mg at 3.59 Å", "Mg": "4 Ge at 2.71 Å, 4 Au at 3.12 Å and 4 Sr at 3.59 Å", "Au1": "4 Ge at 2.71 Å, 4 Mg at 3.12 Å and 4 Sr at 3.59 Å", "Au2": "5 Ge (1 at 2.55 and 4 at 2.64 Å) and 4 Sr at 3.38 Å", "Ge1 and Ge2": "4 Au at 2.64 Å, 4 Ge at 3.12 Å and 4 Sr at 3.52 Å [distorted cuboctahedron]", "Ge3": "3 Au (1 at 2.55 and 2 at 2.71 Å), 2 Mg at 2.71 Å and 4 Sr at 3.37 Å"}, "lowest_mixture_of_other_formulas": [{"formula": "Sr2AuGe3", "space_group": "Fmmm", "share_of_atoms": 0.4, "formation_energy_eV_per_atom": -0.722, "structure_is_from": "OQMD"}, {"formula": "SrAu2Ge2", "space_group": "I4/mmm", "share_of_atoms": 0.333, "formation_energy_eV_per_atom": -0.514, "structure_is_from": "the Materials Project"}, {"formula": "MgAu", "space_group": "Pm-3m", "share_of_atoms": 0.2, "formation_energy_eV_per_atom": -0.61, "structure_is_from": "the Materials Project"}, {"formula": "Ge", "share_of_atoms": 0.067}], "energy_above_that_mixture_meV_per_atom": 40}, "structure": {"cell": {"a": 4.414, "c": 11.154}, "sites": [["Sr", "2g", 0, 0.5, 0.254], ["Mg", "1a", 0, 0, 0], ["Au", "1b", 0.5, 0.5, 0], ["Au", "2g", 0, 0.5, 0.6306], ["Ge", "1c", 0.5, 0.5, 0.5], ["Ge", "1d", 0, 0, 0.5], ["Ge", "2g", 0, 0.5, 0.8591]], "relaxed_in": "r²SCAN", "before_relaxation": {"source": "a calculated one from the Alexandria database", "space_group": "P-4m2", "cell": {"a": 4.459, "c": 11.263}, "sites": [["Sr", "2g", 0, 0.5, 0.2526], ["Mg", "1a", 0, 0, 0], ["Au", "1b", 0.5, 0.5, 0], ["Au", "2g", 0, 0.5, 0.632], ["Ge", "1c", 0.5, 0.5, 0.5], ["Ge", "1d", 0, 0, 0.5], ["Ge", "2g", 0, 0.5, 0.8601]]}}, "notes_on_the_results": {"notes": ["No lower state came from starting with parallel spins."]}, "run_times": {"relaxation_and_ground_state": ["The learned potential PET-MAD, first guess at the structure, which DFT may not use (10 atoms): 11 s on 4 vCPUs (AMD EPYC).", "Our DFT code, r²SCAN single point, 5 runs (10 atoms): from 7 s (144 k-points, light settings) to 16 s (384 k-points) on 4 vCPUs (AMD EPYC), summing to 62 s.", "Our DFT code, r²SCAN relaxation (10 atoms, 196 k-points, 4 steps): 10 s on 16 vCPUs (AMD EPYC).", "Our DFT code, r²SCAN single point with band energies (10 atoms, 196 k-points, bands at 121 k-points): 15 s on 16 vCPUs (AMD EPYC).", "Our DFT code, r²SCAN single point with density of states (10 atoms, 147 k-points, 1,176-point k-mesh for the density of states): 15 s on 16 vCPUs (AMD EPYC).", "Our DFT code, r²SCAN+SOC single point with density of states (10 atoms, 147 k-points, 1,176-point k-mesh for the density of states): 46 s on 16 vCPUs (AMD EPYC).", "Together these used 28 vCPU-minutes."]}}